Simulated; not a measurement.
{"material": "amorphous Zr₅₄Hf₃₈Ba₈ oxide", "nominal_atomic_percent": {"Ba": 2.74, "Hf": 13.01, "O": 65.75, "Zr": 18.49}, "how_its_cells_were_made": "The learned potential PET-MAD-S 1.6 cooled 6 melts of about 100 atoms (starting temperature 4300 to 4500 K) at 94 to 99 K/ps, with its pressure corrected to DFT's, to 45% of their starting temperature, and then to 300 K in a few ps. VASP, in r²SCAN+rVV10 without spin, then relaxed each glass's atoms and volume at 0 K. Springs kept the hot anions from pairing. So fast a quench leaves more disorder than a real glass has, and the composition may really crystallise or unmix.", "cell": "Number 5 of 6. One cell's values scatter about the glass's.", "atoms_in_the_cell": {"Ba": 3, "Hf": 13, "O": 65, "Zr": 18}, "structure": {"method": "A learned potential's quench, last relaxed in r²SCAN+rVV10 by our DFT code.", "cubic_cell_side_angstrom": 10.891, "positions_angstrom": {"Ba": [[5.17, 10.13, 0.71], [10.77, 7.32, 4.18], [2.83, 4.42, 7.61]], "Hf": [[8.86, 6.12, 8.42], [3.88, 10.88, 4.09], [6.48, 2.11, 2.37], [0.7, 0.84, 6.37], [6.12, 6.15, 10.59], [1.71, 0.68, 9.59], [3.95, 7.36, 2.97], [2.57, 5.95, 0.48], [4.37, 3.13, 10.51], [9.22, 10.73, 1.83], [3.15, 8.06, 5.93], [8.7, 8.71, 10.38], [8.27, 3.23, 0.1]], "O": [[1.09, 2.77, 6.76], [5.26, 7.83, 10.19], [9.99, 3.8, 1.1], [4.82, 10.15, 8.76], [2.48, 2.54, 9.81], [0.93, 4.97, 10.83], [10.52, 1.64, 4.66], [10.18, 7.26, 9.75], [7.73, 9.6, 0.96], [3.02, 1.69, 3.27], [2.97, 3.75, 1.05], [10.23, 1.55, 2.13], [9.53, 1.98, 7.03], [5.17, 1.84, 0.83], [10.29, 9.82, 0.19], [1.52, 0.93, 0.83], [5.15, 3.42, 3.15], [1.02, 3.22, 2.77], [6.88, 2.33, 6.45], [2.24, 6.96, 9.5], [4.2, 5.24, 10.3], [8.37, 10.58, 3.69], [10.86, 5.34, 7.89], [5.04, 9.1, 3.23], [7.5, 3.98, 1.85], [4.64, 6.96, 4.91], [7.86, 7.9, 8.68], [2.69, 10.23, 2.46], [8.41, 4.57, 7.13], [9.0, 4.83, 9.95], [0.58, 7.3, 1.34], [5.83, 0.52, 3.4], [4.26, 9.86, 5.84], [3.15, 7.89, 1.13], [8.01, 6.83, 0.43], [9.87, 7.69, 7.04], [7.94, 1.42, 1.06], [7.74, 7.81, 3.4], [4.96, 2.42, 8.59], [5.36, 4.5, 6.86], [6.38, 3.97, 10.35], [2.15, 8.83, 7.59], [5.59, 6.35, 1.81], [8.42, 10.24, 8.95], [2.79, 5.73, 2.59], [7.13, 10.52, 6.04], [1.72, 6.63, 6.36], [7.93, 2.28, 9.21], [3.55, 4.07, 5.08], [2.44, 9.8, 10.26], [9.75, 10.47, 6.26], [2.67, 0.79, 7.71], [0.09, 9.94, 2.68], [4.5, 1.54, 5.49], [4.42, 7.3, 7.45], [2.44, 8.12, 4.07], [9.39, 5.66, 2.61], [6.69, 5.26, 4.67], [0.32, 0.08, 8.3], [10.68, 1.99, 10.04], [10.33, 4.55, 4.76], [7.98, 2.5, 3.92], [6.73, 5.75, 8.55], [1.84, 0.08, 4.94], [7.18, 7.98, 5.94]], "Zr": [[8.43, 1.09, 5.39], [6.74, 3.6, 8.15], [5.49, 3.34, 5.17], [9.46, 1.03, 8.81], [9.77, 3.42, 3.17], [3.04, 3.73, 3.21], [3.72, 8.46, 9.04], [10.09, 5.93, 0.63], [6.8, 9.36, 4.23], [0.99, 2.94, 0.62], [4.58, 0.65, 7.33], [0.81, 7.33, 8.03], [7.32, 5.94, 2.86], [8.4, 9.16, 7.12], [1.11, 0.88, 3.09], [1.44, 9.24, 1.18], [5.97, 6.41, 6.35], [10.32, 3.91, 6.59]]}}, "density": {"method": "The volume that VASP's r²SCAN+rVV10 gave after the learned potential's quench.", "known_error": "It was 4% from the measured density (root mean square) in 45 oxide glasses and dense films.", "g_per_cm3": 6.96}, "thermal_conductivity": {"method": "Calculated by the harmonic theory of Allen and Feldman, in r²SCAN+rVV10 without spin, by our plane-wave PAW DFT code. That relaxed the cell's atoms again at its volume, to 0.003 eV/Å, and found its force constants by perturbation theory, at 500 eV and Γ. They were interpolated to 4×4×4 wavevectors, with the long-ranged forces of the Born charges. A mode's diffusivity sums its couplings to the others by the heat flux, and we gave that sum's delta function a Gaussian's standard deviation of 1.1 meV, which is four spacings of the lower half of the modes. The modes have Bose–Einstein statistics, and the structure is frozen at every temperature. Anharmonicity, the long free paths of sound waves, any electrons' heat and a film's interfaces are left out.", "known_error": "It usually reads low, and it failed its check on films. For about 55 bulk oxide glasses at room temperature, it gave a median 0.8 of the measured value, and 0.65 to 1.1 for eight in ten. About a quarter of those were measured as diffusivities, which we multiplied by our own heat capacities. For 19 oxide and nitride films the median was 0.8 too, but that range was 0.5 to 1.6, and it predicted the changes between one laboratory's films no better than assuming none. In–Zn and In–Ga–Zn oxides read 0.45 to 0.75, and no oxide of Hf or Zr could be checked. Other temperatures are nearly unchecked, and the cold values can be much lower still, as Si₃N₄'s was at 100 K.", "at_300_k_w_per_m_k": 0.856, "along_x_y_and_z_at_300_k_w_per_m_k": [0.79, 0.884, 0.895], "by_temperature_w_per_m_k": {"100 K": 0.412, "150 K": 0.58, "200 K": 0.705, "250 K": 0.794, "300 K": 0.856, "400 K": 0.934, "500 K": 0.976, "600 K": 1.0}}, "dielectric_response": {"method": "Perturbation theory in r²SCAN+rVV10 by our DFT code, on a shifted 2×2×2 mesh, with the ions' part from the harmonic modes at Γ. One soft mode can dominate that part in a cell.", "known_error": "These weren't themselves checked against measurements. In 356 oxide cells both constants were a median 2% above those of a method in VASP, whose static constant erred by about 25% against measured oxides. That one was 1.6 to 1.8 times too high for five of nine films with much La or Zr, and only 0.4 to 0.6 of the four highest measured constants, those of Nb₂O₅, SrTa₂O₆, LaLuO₃ and a bismuth borate.", "electronic_dielectric_constant": 4.43, "static_dielectric_constant": 23.3, "mean_born_charges_e": {"Ba": 2.86, "Hf": 4.98, "O": -2.54, "Zr": 5.12}}, "run_times": ["r²SCAN+rVV10 relaxation, perturbation theory with a field and Allen–Feldman sums in our DFT code (99 atoms): 732 s on 16 vCPUs (AMD EPYC)."]}